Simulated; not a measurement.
{"material": "A free film of antipolar orthorhombic (Pbca) HfO2 with (100) faces, 6 layers of cations thick, at its crystal's own lattice, with 2 × (H2O taken up) on each face of the cell", "series": ["A free film of HfO2 with faces that come from the fluorite cube's {100}, 6 layers of cations thick, at its crystal's own lattice, with 2 × (H2O taken up) on each face of the cell. What changes is the phase and its face.", "A free film of antipolar orthorhombic (Pbca) HfO2 with (100) faces, 6 layers of cations thick, at its crystal's own lattice, with both faces ended alike. What changes is the ending.", "A free film of antipolar orthorhombic (Pbca) HfO2 with (100) faces, 6 layers of cations thick, at its crystal's own lattice, with n × (H2O taken up) on each face of the cell. What changes is the number n.", "A free film of a compound in the phase antipolar orthorhombic (Pbca) with (100) faces, 6 layers of cations thick, at its crystal's own lattice, with 2 × (H2O taken up) on each face of the cell. What changes is the compound."], "method": "Plane-wave PAW DFT in VASP 6.6.1, with static nuclei and a 600 eV cutoff, on a neutral periodic film of Hf12O28H8 with 14 Å of vacuum and a dipole correction. It was cut from the crystal's r²SCAN+rVV10 structure (indexed on a cell of 9.976, 5.215 and 5.042 Å at 90.0°, 90.0° and 90.0°), with a face of 5.042 × 5.215 Å at 90.0°. Energies are on a 2×2 k-mesh that is shifted off Γ. Levels are on a 2×2 one with Γ, which can miss a band's edge, and so are HSE06's energies, as differences from r²SCAN+rVV10's. One-shot HSE06 is HSE06's energy and levels on r²SCAN+rVV10's orbitals, without self-consistency. There is no vibrational energy, substrate or electrode. The learned potential PET-MAD, with an electrostatic term of ours, relaxed 740 arrangements of a face on 2 cuts of the crystal, with the inside held, and then 64 whole films. With its steps, r²SCAN+rVV10 relaxed 4 structures, and this is the lowest that keeps the phase. The others ended +0.07, +0.08 and +0.13 eV from it. No larger cell was searched, and no other phase unless the film fell into it. Every atom was free, with no symmetry. The other functionals' values are single points on that structure and on its crystal's. By our own marks, a film keeps its phase if at most a twentieth of its middle layers' bonds break, as few are new, and as vectors they lie within 0.35 Å of the crystal's on average. A bond that moves by over 1.2 Å counts as broken.", "known_errors": ["r²SCAN+rVV10's adsorption energies of water, with no vibrations, against 10 heats measured on oxides' powders: 39% off on average (our mark is 25%), and 10 are too large in size; the changes between them are 59% off (mark 50%), and 26 of 33 go the right way. This missed our marks.", "r²SCAN+rVV10's adsorption energies of water and ammonia, with no vibrations, against 6 from thermal desorption off single faces of TiO2 and MgO: 24% off on average (our mark is 25%), and 5 are too large in size; the changes between them are 40% off (mark 50%), and 6 of 6 go the right way. This met our marks.", "r²SCAN+rVV10's surface energies with water, against 7 measured on powders: 62% off on average (our mark is 25%), and 0 are too large in size; the changes between them are 92% off (mark 50%), and 13 of 17 go the right way. This missed our marks.", "The crystals' ionisation energies in HSE06, one-shot or self-consistent, against 9 from photoemission on oxides and GaN: 7% off on average (our mark is 10%), and 3 are too large in size; the changes between them are 71% off (mark 50%), and 24 of 27 go the right way. This missed our marks.", "A search with twice the effort, from another seed, found a lower form, by over 0.02 J/m², in 3 of 34 films with an ending or moved ions that keep their phase. The largest gain was 0.09 J/m², or 8% of their mean surface energy.", "The records give the forms so found, but a film with no such start may have missed as much.", "With hydrogen on the faces, the levels depend on which of several nearly tied arrangements is lowest. In 33 of our first 94 watered films with several forms, those within 0.1 eV of each other differed by over 0.5 eV in the vacuum's step, and by up to 1.9 eV, or 30% of an ionisation energy.", "In PBEsol, Quantum ESPRESSO's energies for each area differ from VASP's by 1.1% on average, in 82 of our bare films.", "On average over the 348 of our bare HfO2 films that had both, one-shot HSE06 differs from self-consistent HSE06 by 0.3% in the energy for each area, +0.05 eV (+0.6%) in the ionisation energy and +0.13 eV (+2.5%) in the gap.", "Another code, our DFT code, with its own PAW files, puts the polar, antipolar and tetragonal crystals' r²SCAN+rVV10 energies over the monoclinic's within 2.1 meV per cation of VASP's, and within 3.5%."], "doubts": ["Some of these results are doubtful; see the notes after them."], "thickness_at_the_crystal's_density_nm": 1.5, "r²SCAN+rVV10_phase": "Of the 40 bonds that its middle has as cut, it has broken 0, and it has made 0 new. As vectors they lie 0.01 Å from the crystal's. The coordination there is 6.9. So it keeps its phase.", "energies": {"about": "The film's energy over that of its crystal and the gases, for the area of its two faces, so it's their mean. The cell takes up 4 H2O, as free molecules at 0 K.", "surface_energy_J_per_m2": {"r²SCAN+rVV10": -0.087, "r²SCAN": -0.139, "PBEsol": -0.155, "LDA": -0.451, "one-shot HSE06": -0.03, "HSE06": -0.036}, "the_compound's_usual_phase": "monoclinic (P2₁/c)", "the_film's_energy_over_that_phase's_crystal_and_the_gases_meV_per_cation": {"r²SCAN+rVV10": 0.3, "r²SCAN": 6.0, "PBEsol": 0.0, "LDA": -94.5, "one-shot HSE06": 48.6, "HSE06": 47.9}, "its_own_crystal's_part_of_that_meV_per_cation": {"r²SCAN+rVV10": 24.0, "r²SCAN": 44.1, "PBEsol": 42.3, "LDA": 28.9, "one-shot HSE06": 56.9, "HSE06": 57.8}, "coverage": "7.61 × (H2O taken up) per nm²", "energy_of_the_change_from_the_bare_film_eV": {"for": "each (H2O taken up)", "r²SCAN+rVV10": -2.016, "r²SCAN": -1.847, "PBEsol": -1.726, "LDA": -2.149, "one-shot HSE06": -1.631, "HSE06": -1.631, "methods_agree_on_the_sign": "yes"}}, "r²SCAN+rVV10_stress": {"about": "The film's stress beyond its crystal's, as the mean of its two faces. It's positive where a face would shrink, and x is along the cell's first axis.", "surface_stress_N_per_m": {"xx": -1.39, "yy": -2.1, "xy": 0.0}}, "levels_eV": {"the_top's_vacuum_over_the_bottom's": {"r²SCAN+rVV10": 0.0, "r²SCAN": 0.0, "PBEsol": 0.0, "LDA": 0.0, "HSE06": 0.0}, "about_the_edges": "Against the vacuum beside each face. The film's own edges are its last filled and first empty levels, wherever in the film they lie. The crystal's edges are those of the bulk, placed by the mean potential at the middle layers' cations, so they leave out surface states and confinement.", "the_film's_own_edges": {"r²SCAN+rVV10": {"top": {"ionisation_energy": 7.27, "electron_affinity": 2.34}, "bottom": {"ionisation_energy": 7.27, "electron_affinity": 2.34}, "gap": 4.93}, "one-shot HSE06": {"top": {"ionisation_energy": 8.12, "electron_affinity": 1.83}, "bottom": {"ionisation_energy": 8.12, "electron_affinity": 1.84}, "gap": 6.29}, "HSE06": {"top": {"ionisation_energy": 8.1, "electron_affinity": 1.96}, "bottom": {"ionisation_energy": 8.11, "electron_affinity": 1.96}, "gap": 6.14}}, "the_crystal's_edges": {"r²SCAN+rVV10": {"top": {"ionisation_energy": 7.38, "electron_affinity": 2.46}, "bottom": {"ionisation_energy": 7.38, "electron_affinity": 2.46}, "gap": 4.92}, "one-shot HSE06": {"top": {"ionisation_energy": 8.14, "electron_affinity": 1.96}, "bottom": {"ionisation_energy": 8.14, "electron_affinity": 1.96}, "gap": 6.18}, "HSE06": {"top": {"ionisation_energy": 8.17, "electron_affinity": 2.09}, "bottom": {"ionisation_energy": 8.18, "electron_affinity": 2.09}, "gap": 6.09}}, "change_in_the_crystal's_ionisation_energy_from_the_bare_film_as_the_faces'_mean": {"r²SCAN+rVV10": -0.6, "one-shot HSE06": -0.6, "HSE06": -0.56, "methods_agree_on_the_sign": "yes"}}, "r²SCAN+rVV10_structure": {"about": "Coordinations are Hoppe's effective ones, with their weighted bond lengths. An anion's charge is Bader's, with its hydrogens'. A face's anions are those down to 1.2 Å under its outer layer of cations.", "space_group_within_0.05_A": "P2_1/c", "its_cut_leaves_two_like_faces": true, "the_crystal": {"coordination": 6.9, "bond_A": 2.132, "bader_charge_e": 2.66, "anions": ["8 O on 3 cations at 2.10 Å, -1.32 e", "8 O on 4 cations at 2.17 Å, -1.34 e"]}, "layers_of_cations_from_the_top": {"coordination": [6.8, 6.9, 6.9, 6.9, 6.9, 6.8], "bond_A": [2.119, 2.133, 2.132, 2.132, 2.133, 2.119], "bader_charge_e": [2.66, 2.66, 2.66, 2.66, 2.66, 2.66]}, "spacings_between_them_A": [2.298, 2.686, 2.302, 2.686, 2.298], "their_changes_from_the_crystal's_percent": [-0.1, -0.1, 0.1, -0.1, -0.1], "each_face's_anions_and_any_foreign_ones_inside": {"top": ["2 O on 4 cations at 2.16 Å, -1.33 e", "2 OH on 1 cation at 1.99 Å, -0.66 e", "2 OH on 2 cations at 2.14 Å, -0.67 e"], "bottom": ["2 O on 4 cations at 2.16 Å, -1.33 e", "2 OH on 1 cation at 1.99 Å, -0.66 e", "2 OH on 2 cations at 2.14 Å, -0.67 e"]}, "cell_A": [[5.042, 0.0, 0.0], [0.0, 5.215, 0.0], [0.0, 0.0, 30.4]], "fractional_positions": {"H": "0.0331 0.6948 0.7696; 0.5329 0.8060 0.7696; 0.1660 0.0844 0.7606; 0.6664 0.4172 0.7606; 0.8336 0.9167 0.2394; 0.3341 0.5844 0.2393; 0.4670 0.1946 0.2304; 0.9671 0.3058 0.2304", "O": "0.2049 0.6231 0.7615; 0.7048 0.8775 0.7615; 0.1377 0.1206 0.7300; 0.6377 0.3801 0.7300; 0.9960 0.7364 0.6715; 0.4960 0.7644 0.6715; 0.5007 0.2425 0.6568; 0.0007 0.2582 0.6568; 0.8699 0.8754 0.5954; 0.3700 0.6253 0.5954; 0.3710 0.1254 0.5688; 0.8710 0.3753 0.5687; 0.0025 0.7618 0.5076; 0.5025 0.7387 0.5076; 0.4977 0.2617 0.4924; 0.9977 0.2387 0.4924; 0.1291 0.6253 0.4312; 0.6291 0.8751 0.4312; 0.6302 0.3752 0.4046; 0.1302 0.1252 0.4046; 0.4994 0.7580 0.3432; 0.9994 0.7423 0.3432; 0.0041 0.2642 0.3285; 0.5041 0.2362 0.3285; 0.8622 0.8800 0.2700; 0.3623 0.6204 0.2700; 0.7952 0.3774 0.2385; 0.2952 0.1227 0.2385", "Hf": "0.7540 0.0279 0.7018; 0.2540 0.4728 0.7018; 0.7437 0.5326 0.6262; 0.2437 0.9680 0.6262; 0.2450 0.4658 0.5378; 0.7450 0.0347 0.5378; 0.2553 0.9659 0.4621; 0.7553 0.5347 0.4621; 0.2564 0.4679 0.3738; 0.7565 0.0325 0.3738; 0.2460 0.9726 0.2982; 0.7460 0.5277 0.2982"}}, "notes_on_the_results": {"doubts": ["The bare film that its change counts from is only metastable, 0.37 J/m² over one that has left the phase, in r²SCAN+rVV10."]}, "run_times": ["a crystal's r²SCAN+rVV10 relaxation in VASP, with steps from PET-MAD, 2 runs (12 to 24 atoms): 473 to 482 s each on 16 vCPUs (AMD EPYC).", "a search of the faces with the learned potential PET-MAD, 7 runs (36 to 48 atoms): 131 to 306 s each on 16 vCPUs (AMD EPYC, Intel Xeon).", "a film's r²SCAN+rVV10 relaxation in VASP, with steps from PET-MAD, 11 runs (36 to 48 atoms): 342 to 1,116 s each on 16 vCPUs (AMD EPYC, Intel Xeon).", "relaxations with the learned potential PET-MAD, 9 runs (36 to 48 atoms): 24 to 121 s each on 8 vCPUs (AMD EPYC, Intel Xeon).", "a film's single points in VASP, in r²SCAN+rVV10, r²SCAN, PBEsol and the LDA, with Bader's charges by critic2, 2 runs (36 to 48 atoms): 494 to 714 s each on 16 vCPUs (AMD EPYC).", "a film's one-shot HSE06 single point in VASP, after one in r²SCAN+rVV10, 2 runs (36 to 48 atoms): 306 to 458 s each on 16 vCPUs (AMD EPYC).", "a film's HSE06 single point in VASP, after one in r²SCAN+rVV10, 2 runs (36 to 48 atoms): 1,150 to 2,110 s each on 32 vCPUs (Intel Xeon).", "a crystal's single points in VASP, in r²SCAN+rVV10, r²SCAN, PBEsol and the LDA, with Bader's charges by critic2 (24 atoms): 301 s on 8 vCPUs (AMD EPYC).", "a crystal's one-shot HSE06 single point in VASP, after one in r²SCAN+rVV10, 2 runs (24 atoms): 127 to 238 s each on 16 vCPUs (AMD EPYC, Intel Xeon).", "a crystal's HSE06 single point in VASP, after one in r²SCAN+rVV10, 3 runs (12 to 24 atoms): 583 to 3,796 s each on 32 vCPUs (AMD EPYC).", "a crystal's single points in VASP, in r²SCAN+rVV10, r²SCAN, PBEsol and the LDA, with Bader's charges by critic2, 2 runs (12 to 24 atoms): 176 to 325 s each on 16 vCPUs (AMD EPYC).", "a crystal's one-shot HSE06 single point in VASP, after one in r²SCAN+rVV10 (12 atoms): 135 s on 8 vCPUs (AMD EPYC).", "a molecule's r²SCAN+rVV10 relaxation in VASP, and its single points in the other functionals (3 atoms): 457 s on 16 vCPUs (AMD EPYC)."]}